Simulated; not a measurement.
{"formula": "Zr2IrSi2", "space_group": "Immm", "property": "relaxed structure and formation energy", "method": {"name": "r²SCAN", "program": "dft", "known_error": "On alloys and other crystals with few anions or none in our tests, it missed measured formation enthalpies by 0.05 eV per atom and volumes by 1.5% on average. Its competing phases and elements may have used any of our builds. Put on one zero, their energies agreed within 0.13 meV per atom in nine of ten, but about one magnetic run in fifty ended in another state."}, "notes": ["A learned potential took the relaxation's first steps, and DFT finished it. No distortion of lower symmetry was looked for, except any that an order of spins or orbitals brings, so the crystal may be unstable against one.", "The values with spin–orbit coupling rest on a further run, with no atom moved. All the others leave it out.", "The hull is built from a list of measured and predicted phases of these elements, in the same method. Most of those were relaxed by a learned potential and then loosely by DFT, which in a few left the potential's cell as it was.", "In our tests the cohesive energies of 22 transition metals missed by 0.4 eV per atom on average, and a compound carries its elements' errors in proportion.", "The states at the Fermi level are averaged over about 0.1 eV.", "The formation energy is relative to ω-Zr (lower in r²SCAN than its usual form), fcc Ir and diamond Si."], "values": {"formation_energy_eV_per_atom": -1.078, "energy_above_hull_meV_per_atom": 34, "cohesive_energy_eV_per_atom": 6.65, "band_gap_eV": 0.0, "states_at_fermi_level_per_eV_per_atom": 0.54, "unenhanced_sommerfeld_coefficient_mJ_per_K2_per_mol_of_atoms": 1.27, "density_g_per_cm3": 8.56, "volume_Å3_per_atom": 16.72, "magnetic_order": "none", "formation_energy_with_spin_orbit_eV_per_atom": -1.078, "band_gap_with_spin_orbit_eV": 0.0, "states_at_fermi_level_with_spin_orbit_per_eV_per_atom": 0.52, "dimensions_of_bonding": 3, "is_polar": false, "nearest_neighbours_Å": {"Ir–Si": 2.39, "Zr–Si": 2.82}, "neighbours": {"Zr": "6 Si (4 at 2.82 and 2 at 2.84 Å), 4 Ir (2 at 3.08 and 2 at 3.16 Å) and 7 Zr (4 at 3.34, 1 at 3.43 and 2 at 3.79 Å)", "Ir": "4 Si at 2.39 Å and 8 Zr (4 at 3.08 and 4 at 3.16 Å) [icosahedron]", "Si": "2 Ir at 2.39 Å, 1 Si at 2.40 Å and 6 Zr (4 at 2.82 and 2 at 2.84 Å)"}, "shortest_distances_of_other_pairs_Å": {"Ir–Ir": 3.79}, "lowest_mixture_of_other_formulas": [{"formula": "ZrIrSi", "space_group": "Pnma", "share_of_atoms": 0.6, "formation_energy_eV_per_atom": -1.2, "structure_is_from": "the Materials Project"}, {"formula": "ZrSi", "space_group": "Cmcm", "share_of_atoms": 0.4, "formation_energy_eV_per_atom": -0.98, "structure_is_from": "the Materials Project"}], "energy_above_that_mixture_meV_per_atom": 34}, "structure": {"cell": {"a": 3.79, "b": 5.313, "c": 8.302}, "sites": [["Zr", "4i", 0, 0, 0.2932], ["Ir", "2b", 0, 0.5, 0.5], ["Si", "4g", 0, 0.2742, 0]], "relaxed_in": "r²SCAN", "before_relaxation": {"source": "a calculated one from the Alexandria database", "space_group": "Immm", "cell": {"a": 3.81, "b": 5.34, "c": 8.316}, "sites": [["Zr", "4i", 0, 0, 0.2933], ["Ir", "2b", 0, 0.5, 0.5], ["Si", "4g", 0, 0.2752, 0]]}}, "notes_on_the_results": {"notes": ["Another structure of this formula, one from Alexandria in space group P4/mbm, lies 21 meV per atom below the crystal. That structure has a formation energy of −1.100 eV per atom and 16.6 Å³ per atom, and is listed with 10 atoms in its primitive cell. On its own mesh of k-points, that structure's gap is zero in r²SCAN.", "No lower state came from starting with parallel or opposed spins."]}, "run_times": {"relaxation_and_ground_state": ["The learned potential PET-MAD, first guess at the structure, which DFT may not use (5 atoms): 15 s on 4 vCPUs (AMD EPYC).", "r²SCAN single point, 8 runs: from 7 s (5 atoms, 576 k-points, light settings) to 28 s (10 atoms, 270 k-points, spin-polarised, light settings) on 4 vCPUs, summing to 99 s.", "r²SCAN single point, 3 runs (10 atoms, 288 k-points, spin-polarised, light settings): 6 to 18 s each on 16 vCPUs, summing to 31 s.", "r²SCAN relaxation (5 atoms, 576 k-points, 5 steps): 16 s on 4 vCPUs (Intel Xeon).", "r²SCAN relaxation (5 atoms, 1,080 k-points, 4 steps): 6 s on 16 vCPUs (AMD EPYC).", "r²SCAN single point with band energies (5 atoms, 576 k-points, bands at 408 k-points): 24 s on 4 vCPUs (Intel Xeon).", "r²SCAN single point with density of states (5 atoms, 288 k-points, 2,304-point k-mesh for the density of states): 13 s on 4 vCPUs (AMD EPYC).", "r²SCAN+SOC single point with density of states (5 atoms, 288 k-points, 2,304-point k-mesh for the density of states): 9 s on 16 vCPUs (AMD EPYC).", "Together these used 23 vCPU-minutes."]}}